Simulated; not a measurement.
{"formula": "Cu2GeO4", "space_group": "I4_1/amd", "property": "effective masses", "method": {"name": "r²SCAN without spin–orbit coupling or phonons, as the bare bands' conductivity masses, averaged over each edge's carriers at 300 K", "program": "The DFT code and BoltzTraP2 26.3.1"}, "notes": ["A carrier's mass is the harmonic mean over directions.", "The distance to the next band is the least at one k-point, among the states within 0.1 eV of the edge.", "The masses are averaged over magnetic domains.", "The moments are held in their order, which a real crystal may have lost at 300 K. Another order, even of nearly the same energy, can halve or double a heavy mass.", "Values are capped at 50 mₑ. A heavier mass is only rough, and the interpolation's noise can make it far too light.", "The remaining notes are on the crystal's structure and ground state.", "r²SCAN can choose the wrong magnetic order, or give one to a crystal that really has none."], "caution": "Some of these results are doubtful; see the notes after them.", "structure": {"origin_choice": 2, "cell": {"a": 5.556, "c": 9.809}, "sites": [["Cu", "8c", 0, 0, 0], ["Ge", "4b", 0, 0.25, 0.375], ["O", "16h", 0, 0.0094, 0.73]], "relaxed_in": "r²SCAN", "starting_structure": "a calculated one from the Materials Project"}, "values": {"electron_mass_mₑ": 9.6, "electron_masses_by_direction_mₑ": {"in the ab plane": 6.5, "along c": "over 50"}, "electron_density_of_states_mass_mₑ": 21, "effective_density_of_conduction_states_at_300_K_per_cm3": 2.4e+21, "distance_to_the_next_conduction_band_of_its_spin_eV": 0.0, "hole_mass_mₑ": 6.1, "hole_masses_by_direction_mₑ": {"in the ab plane": 4.3, "along c": 32}, "hole_density_of_states_mass_mₑ": 16, "effective_density_of_valence_states_at_300_K_per_cm3": 1.6e+21, "distance_to_the_next_valence_band_of_its_spin_eV": 0.0}, "ground_state": {"method": "r²SCAN", "program": "dft", "energy_above_hull_meV_per_atom": 42, "magnetic_order": "antiferromagnetic"}, "notes_on_the_results": {"notes": ["Electrons: 6.49 mₑ in the ab plane and 200 along c, with a harmonic mean of 9.58. Their density-of-states mass, with all bands and valleys, is 21.0 mₑ. At the edge's own wavevector, the next band of its spin lies 0.11 eV higher. Among the states within 0.1 eV of the edge, that vertical distance falls to zero.", "The gap of these bands, 1.59 eV, is well under HSE06's, 4.00, but HSE06 can overstate the gaps of such compounds, so either may be the nearer.", "The magnetic cell is twice as large as the crystal's primitive cell. That folds the bands, so the next band can be the same one, brought from another wavevector.", "The remaining notes are on the crystal's structure and ground state.", "Without a U, the gap in r²SCAN of a compound with moments on an open d shell can be several times too narrow."], "on_the_method": {"known_error": "We have no test on magnets or on bands as narrow as its electrons' and holes', whose masses depend strongly on the functional, and whose real carriers often hop as small polarons."}}, "run_times": {"this_property": ["r²SCAN single point with band energies, 8 runs (28 atoms, 128 k-points, spin-polarised): from 34 s (bands at 2 k-points) to 3.9 min (bands at 246 k-points) on 16 vCPUs (AMD EPYC), summing to 23 min.", "BoltzTraP2, band interpolation and Boltzmann transport (28 atoms, 24 bands, 467 irreducible k-points): 8 s on 4 vCPUs (AMD EPYC).", "Together these used 6.2 vCPU-hours."]}}